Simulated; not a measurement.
{"formula": "CuZr6N4", "space_group": "Cmcm", "property": "Bader charges", "method": {"name": "r²SCAN, with Bader's analysis of the density", "program": "our DFT code", "known_error": "In our tests on over 100 crystals, our DFT code's and VASP's mean charges of an element differed by 0.01 e in the median, and by about 0.3 e at most, in perchlorates, where our DFT code's match a calculation with all the electrons."}, "notes": ["Sites are numbered by element in the order of the structure's list, and are given only where an element's atoms differ by 0.05 e or more.", "A Bader charge is not an oxidation state: in a salt it's usually smaller, and in an alloy it also counts how the atoms share the space.", "Our own script averages the atoms' charges, and gives any maximum of the density on a bond between two like atoms of a non-metal or metalloid to those atoms.", "Electrons between the atoms, as in an electride, count as an atom's unless the density has a maximum there."], "structure": {"cell": {"a": 3.303, "b": 10.992, "c": 17.091}, "sites": [["Cu", "4c", 0, 0.1553, 0.25], ["Zr", "4a", 0, 0, 0], ["Zr", "4c", 0, 0.8432, 0.25], ["Zr", "8f", 0, 0.2756, 0.0794], ["Zr", "8f", 0, 0.4632, 0.6523], ["N", "8f", 0, 0.0946, 0.6212], ["N", "8f", 0, 0.3626, 0.5396]], "relaxed_in": "r²SCAN", "starting_structure": "a calculated one from the Alexandria database"}, "values": {"mean_charges_e": {"Cu": -1.95, "Zr": 1.64, "N": -1.97}, "charges_of_unlike_sites_e": {"Zr1": 1.9, "Zr2": 1.1, "Zr3": 1.84, "Zr4": 1.57}, "mean_basin_volumes_Å3": {"Cu": 22.4, "Zr": 13.6, "N": 12.8}}, "ground_state": {"method": "r²SCAN", "program": "our DFT code", "energy_above_hull_meV_per_atom": 5, "magnetic_order": "none"}, "run_times": {"this_property": ["Our DFT code, r²SCAN single point with Bader charges (22 atoms, 300 k-points): 32 s on 16 vCPUs (AMD EPYC)."]}}